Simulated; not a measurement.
{"formula": "Ag2OF2", "space_group": "C2/m", "property": "magnetic ground state among collinear orders", "method": {"name": "r²SCAN", "program": "dft", "known_error": "On insulators without a U in our tests, it told rightly whether a magnet has a net moment or is an antiferromagnet in 124 of 135, missed measured ordered moments by 0.4 μB on average, and gave an order to 9 of 22 that really have none. Its competing phases and elements may have used one too. Put on one zero, their energies agreed within 0.13 meV per atom in nine of ten, but about one magnetic run in fifty ended in another state."}, "notes": ["The moments are spins alone, and a site's is that within a sphere whose radius is about 0.4 of its atom's shortest bond.", "A label such as Ag2 counts that element's sites, in the structure's order.", "Where the moments lie on non-metals, the gap in r²SCAN can be far narrower than a hybrid functional's."], "caution": "Some of these results are doubtful; see the notes after them.", "values": {"magnetic_order": "antiferromagnetic", "kind_of_order_is_decided_in_this_method": true, "net_moment_μB_per_formula_unit": 0.0, "site_moments_μB": {"Ag2": [0.03, -0.03], "Ag1": [0.13, -0.13], "O": [0.49, -0.49]}, "list_of_orders": [{"order": "the ground state's order (spins opposed in all of the O–O pairs at 3.40 Å, none at 5.36 Å and half at 7.24 Å)", "energy_meV_per_magnetic_atom": -3.2}, {"order": "spins opposed in all of the O–O pairs at 3.40 Å, all at 5.36 Å and half at 7.24 Å", "energy_meV_per_magnetic_atom": -3.0}, {"order": "spins opposed in none of the O–O pairs at 3.40 Å, all at 5.36 Å and none at 7.24 Å", "energy_meV_per_magnetic_atom": -0.3}, {"order": "spins opposed in none of the O–O pairs at 3.40 Å, all at 5.36 Å and all at 7.24 Å", "energy_meV_per_magnetic_atom": -0.2}, {"order": "parallel spins", "energy_meV_per_magnetic_atom": 0}]}, "structure": {"cell": {"a": 14.534, "b": 3.359, "c": 6.675, "beta": 107.65}, "sites": [["Ag", "4i", 0.1457, 0, 0.3418], ["Ag", "4i", 0.1722, 0, 0.864], ["O", "4i", 0.0021, 0, 0.5951], ["F", "4i", 0.3143, 0, 0.3796], ["F", "4i", 0.3621, 0, 0.9173]], "relaxed_in": "r²SCAN", "starting_structure": "a calculated one from the Alexandria database"}, "ground_state": {"method": "r²SCAN", "program": "dft", "energy_above_hull_meV_per_atom": 63}, "notes_on_the_results": {"notes": ["By their coarse meshes of k-points, the list's energies can be several meV off.", "The crystal's relaxation began in space group P-1 with 10 atoms in the primitive cell, and ended within 0.03 Å of the higher symmetry of space group C2/m.", "Spins are parallel out to 1.25 Å, and opposed in all of the O–O pairs at 3.36 Å and in all at 3.58 Å. The spins form alternating (110) layers, 3.3 Å apart.", "This is the lowest state found from 11 collinear starts. The list's distances and energies, per O, are from rougher runs with fewer k-points, on the structure relaxed from parallel spins. With the two compared states relaxed and with the full k-points, this state lies 3.4 meV per O below parallel spins. The list leaves out further states, from −0.2 up."]}}